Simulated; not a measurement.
{"formula": "KY(TeO3)2", "space_group": "Pnma", "property": "relaxed structure and ground state", "method": {"name": "optB86b-vdW", "program": "VASP 6.6.1", "in_general": "The crystal is relaxed with density functional theory in VASP, a plane-wave PAW code, using optB86b-vdW, a nonlocal van der Waals functional, with spin. DFT starts from a learned potential's guess (PET-MAD or PET-OMat) where that lies near the starting structure, and from the starting structure too where the guess goes far. A few collinear magnetic orders are tried wherever a moment survives, and the relaxation keeps the starting symmetry unless such an order lowers it. All this is at 0 K, for perfectly ordered crystals, without zero-point energy, spin–orbit coupling or a Hubbard U. VASP gives the energies, forces and stresses, and our own optimiser moves the atoms and the cell, with the stress corrected for the finite cutoff."}, "structure": {"cell": {"a": 13.426, "b": 6.055, "c": 8.431}, "sites": [["K", "4c", 0.1336, 0.25, 0.0118], ["Y", "4c", 0.4138, 0.25, 0.7845], ["Te", "4c", 0.1937, 0.25, 0.5037], ["Te", "4c", 0.4147, 0.25, 0.2244], ["O", "4c", 0.3328, 0.25, 0.5462], ["O", "4c", 0.4827, 0.25, 0.0263], ["O", "8d", 0.0158, 0.5104, 0.8137], ["O", "8d", 0.1986, 0.0104, 0.3605]], "relaxed_in": "optB86b-vdW", "starting_structure": "a measured one from the Crystallography Open Database", "before_relaxation": {"space_group": "Pnma", "cell": {"a": 13.563, "b": 5.991, "c": 8.56}, "sites": [["K", "4c", 0.1296, 0.25, 0.0043], ["Y", "4c", 0.409, 0.25, 0.7878], ["Te", "4c", 0.197, 0.25, 0.5042], ["Te", "4c", 0.4202, 0.25, 0.2213], ["O", "4c", 0.3311, 0.25, 0.5528], ["O", "4c", 0.4783, 0.25, 0.0248], ["O", "8d", 0.0104, 0.5127, 0.8066], ["O", "8d", 0.2007, 0.0116, 0.3676]]}}, "values": {"volume_Å3_per_atom": 17.13, "density_g_per_cm3": 4.64, "formation_energy_eV_per_atom": -2.019, "band_gap_eV": 2.89, "least_direct_gap_eV": 2.89, "magnetic_order": "none"}, "measured": ["Measured at 298 K: a = 13.563 Å, b = 5.991 Å and c = 8.560 Å (Kim et al., Inorganic Chemistry, 2014; COD 4341954). The relaxed volume is 1.5% smaller. In the measured cell, the relaxed fractional coordinates put every atom within 0.10 Å of its measured place."], "notes_on_the_results": {"notes": ["Relaxed KY(TeO₃)₂: space group Pnma, 40 atoms in the primitive cell, 17.13 Å³ per atom, 4.64 g/cm³", "Neighbours: K has 10 O at 2.79 to 3.39 Å [1 more O at 4.07 Å]. Y has 6 O at 2.24 to 2.28 Å [YO₆ octahedron, angles 86 to 95°]. Te1 and Te2 have 3 O at 1.88 to 1.90 Å [TeO₃ trigonal pyramid]. O1 and O3 have 1 Te at 1.88 to 1.90 Å, 1 Y at 2.25 to 2.28 Å and 2 K at 2.79 to 3.07 Å. O2 has 1 Te at 1.90 Å and 1 Y at 2.24 Å. O4 has 1 Te at 1.89 Å, 1 Y at 2.27 Å and 2 K at 3.03 and 3.39 Å. The shortest K–Te distance is 3.69 Å and K–Y 3.85 Å.", "Formation energy: −2.019 eV per atom, from bcc K (space group Im-3m), hcp Y (space group P6_3/mmc), trigonal Te (space group P3_121) and O₂ molecules.", "Magnetism: no moments survive from a start with parallel spins.", "Band gap (optB86b-vdW): 2.89 eV, direct, at Γ."]}, "run_times": {"this_calculation": ["The learned potential PET-MAD, first guess at the structure, which DFT may not use (40 atoms): 13 s on 4 vCPUs (AMD EPYC).", "VASP, optB86b-vdW single point, 2 runs (40 atoms): 5.2 min (36 k-points) and 7.2 min (8 k-points, spin-polarised, light settings) on 32 vCPUs.", "The learned potential PET-OMat, finite-difference Hessian to precondition DFT's relaxation, 2 runs (40 atoms): 12 to 15 s each on 4 vCPUs.", "VASP, optB86b-vdW relaxation, 2 runs (40 atoms, 9 steps): 24 min (8 k-points) and 68 min (36 k-points) on 32 vCPUs (AMD EPYC).", "VASP, optB86b-vdW single point with band energies (40 atoms, 18 k-points, bands at 87 k-points): 19 min on 32 vCPUs (AMD EPYC).", "Together these used 66 vCPU-hours."]}}